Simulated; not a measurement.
{"formula": "ScNiP", "space_group": "Pnma", "property": "vacancy", "of": {"defect": "Ni vacancy", "charge": 0}, "method": {"name": "r²SCAN supercell, relaxed in a fixed cell", "program": "dft", "known_error": "In 25 pure metals the vacancy's energy was 0.3 eV from the measured one on average and up to 1.1 eV off; no alloy or metallic compound was checked, and of magnetic compounds only two oxides, whose O vacancies were 0.3 and 0.9 eV too high."}, "notes": ["It is in a supercell of 48 atoms that repeats every 9.5 Å.", "In the compound the chemical potential of Ni is at most its element's, and wherever it is lower, the vacancy costs less by as much."], "caution": "The crystal's structure or ground state is in some doubt; see the notes after the results.", "structure": {"cell": {"a": 6.327, "b": 3.73, "c": 7.034}, "sites": [["Sc", "4c", 0.0198, 0.25, 0.1858], ["Ni", "4c", 0.1401, 0.25, 0.5608], ["P", "4c", 0.2668, 0.25, 0.8826]], "relaxed_in": "r²SCAN", "starting_structure": "a calculated one from the Materials Project"}, "values": {"formation_energy_with_its_atom_put_in_its_element_eV": 1.07, "the_same_with_no_atom_moved_eV": 1.19, "element_as": "ferromagnetic fcc Ni (space group Fm-3m)", "change_of_net_moment_muB": 0.0}, "ground_state": {"method": "r²SCAN", "program": "dft", "energy_above_hull_meV_per_atom": 0, "magnetic_order": "none"}, "notes_on_the_results": {"notes": ["Relaxing moves the nearest atoms: 4 P by up to 0.10 Å outwards; 2 Ni by 0.04 Å outwards; 3 Sc by 0.07 Å inwards.", "A learned potential (PET-OMat) gave DFT its first guess, and found no other low minimum by pushing the atoms around this vacancy.", "The remaining notes are on the crystal's structure and ground state.", "The ground state's bands, in r²SCAN, touch or overlap only slightly, and that functional can close a real gap."]}, "run_times": {"this_property": ["The learned potential PET-OMat, relaxations of a supercell with a vacancy (47 atoms, 1 defect position): 23 s on 16 vCPUs (AMD EPYC).", "r²SCAN relaxation in a fixed cell, 2 runs (3×3×3 k-mesh, 4 steps): 1.8 min (48 atoms) and 1.9 min (47 atoms) on 4 vCPUs (Intel Xeon).", "r²SCAN single point, 4 runs: from 11 s (12 atoms, 108 k-points) to 2.0 min (47 atoms, 3×3×3 k-mesh, spin-polarised) on 4 vCPUs, summing to 4.0 min.", "r²SCAN single point (47 atoms, 3×3×3 k-mesh, spin-polarised): 5 s on one H100 GPU.", "r²SCAN single point (47 atoms, 6×6×6 k-mesh): 52 s on 16 vCPUs (AMD EPYC 9R45).", "Together these used 51 vCPU-minutes and 5 s of an H100.", "Its runs, timed or not, include those on the perfect crystal, but not any shared ones behind its element's energy."]}}